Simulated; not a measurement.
{"material": "amorphous SiO₂/largely crystalline HfO₂ with an oxide layer of 75% Ba and 25% Ta", "family": "dipole layers between amorphous silica and largely crystalline hafnia", "design": {"dopant": "Ta", "codopant": "Ba", "share": 75}, "added_cations_1e14_per_cm2": {"Ba": 5.44, "Ta": 1.81}, "method": "Learned potentials made this structure. NEP89 quenched the two films, and PET-MAD relaxed them, and then, with every mass set to 25 u, melted the middle of the stack at 5000 K, held it at 3200 K for 4.5 ps, cooled it to 1400 K in 9 ps and then to 100 K, and relaxed it. r²SCAN at 500 eV (PAW, Γ point, dipole correction) then relaxed it for up to 12 steps, towards 0.12 eV/Å. Atoms tagged 0 stayed where the potentials put them, and those tagged 2 moved as one body. The undoped stacks' and crystalline oxides' values were calculated beforehand in the DFT code, with the same PAW files. A threshold shift is the vacuum step of a blank, which is the same stack with a layer of HfO₂, less this stack's.", "check_against_measurements": "This method missed its check: for six elements, differences between mean shifts were 0.32 V off, where 0.25 was allowed and predicting no change gives 0.44. That supports a large change's direction, and not its size. The other quantities are unchecked. No measured shift was compared for Ba.", "limits": "There is no silicon channel, gate metal or fixed charge, and the layer was put at the interface by hand. The potentials have no explicit long-range electrostatics. PET-MAD's energies favour large dipoles more than r²SCAN's do, so it probably exaggerates differences between layers. The slab's free faces can set its gap. The melt's height is fixed by an assumed volume for each oxide, which the added thickness mostly repeats.", "note": "This is one small glass. Its step scatters from glass to glass by 0.6 to 1.2 V, depending on the layer, so only the mean of many is a prediction. A state's shares are as the DFT code divides it among the atoms, and another division would give other shares.", "zero_of_the_shifts": "The blank only adds HfO₂ to HfO₂, which should shift nothing, yet its vacuum step lies 0.26 ± 0.05 V from that of the stack with no layer, for an unknown cause. So the zero of these shifts is unsure by about that much, and those from the blank were mostly more negative than the measured ones.", "threshold_shift_of_all_cells_V": {"mean": -1.09, "standard_error": 0.079, "cells": 127, "mean_from_the_stack_with_no_layer": -0.825}, "r2SCAN": {"vacuum_step_hafnia_less_silica_eV": 0.014, "slab_gap_eV": 4.266, "highest_filled_state_shares": {"O": 0.95, "Si": 0.0, "Hf": 0.05, "Ba": 0.0, "Ta": 0.0}, "lowest_empty_state_shares": {"O": 0.69, "Si": 0.22, "Hf": 0.02, "Ba": 0.06, "Ta": 0.01}, "threshold_shift_V": -0.781, "largest_force_left_eV_per_angstrom": 0.104, "dopants": {"Ba": {"effective_coordination_number": 5.21, "oxygen_bond_angstrom": 2.654, "share_of_its_oxygens_on_Si": 0.4, "share_of_its_oxygens_on_Hf": 0.48}, "Ta": {"effective_coordination_number": 4.13, "oxygen_bond_angstrom": 1.901, "share_of_its_oxygens_on_Si": 0.3, "share_of_its_oxygens_on_Hf": 0.4}}, "Si_O_Si_bridges": 44, "oxygens_on_one_Si": 8, "O_O_bonds": 0}, "structure_from_the_learned_potentials": {"cell_angstrom": [10.5, 10.5, 30.0], "elements": "O Si Si O O Si Si O O Si O O O O O O Si Si O O O O O Si O O O O O Si O O Si Si Si O O O O O Si O Si O O Si O Si O O O O O O Si Si Si O Si O Si O O O O O Si Si Si O O O O O Hf O O O O O Hf O Hf O Hf O O O O Hf O O O O O Hf O Hf Hf O Hf O O Hf Hf O O O O Hf O O Hf O O Hf Hf O Hf Hf O Hf Hf O O O Hf O O O O Hf O Hf O O Hf Hf O O O O O O Ba Ta Ba Ta O O O Ba O Ba O O O O O O Ba O Ba", "tags": "1000100101101101111100110000111110100111001011001001100111001011001001112222122121212212112222211222212112121122122112121111112121122112221111111111111111111111111", "positions_angstrom": [[1.917, 1.105, 10.416], [0.858, 0.258, 6.736], [0.683, 7.931, 6.389], [0.767, 7.976, 8.019], [6.247, 4.478, 12.04], [5.648, 7.048, 6.643], [1.409, 3.101, 6.802], [0.398, 8.784, 12.958], [6.904, 7.275, 5.591], [2.824, 10.339, 10.819], [8.676, 9.579, 12.539], [8.52, 2.298, 8.264], [4.344, 0.095, 10.284], [4.847, 2.486, 11.338], [2.857, 6.079, 8.108], [2.913, 10.343, 12.408], [2.207, 4.696, 11.874], [4.834, 4.124, 11.438], [9.486, 7.34, 11.255], [2.189, 8.996, 10.157], [10.346, 3.455, 6.543], [1.143, 9.414, 5.855], [2.061, 1.993, 13.716], [9.866, 8.846, 11.7], [4.306, 6.373, 5.987], [8.108, 4.556, 7.042], [7.948, 8.412, 7.676], [8.141, 2.042, 5.791], [10.219, 9.476, 10.201], [7.586, 2.56, 9.573], [8.665, 5.056, 11.857], [2.284, 6.058, 10.899], [5.709, 8.006, 10.703], [8.178, 8.204, 6.055], [4.905, 1.572, 9.991], [1.36, 10.481, 8.259], [1.685, 6.778, 5.861], [3.858, 2.29, 9.023], [6.435, 9.13, 9.701], [3.194, 6.467, 18.566], [8.206, 0.493, 6.344], [6.148, 6.028, 7.791], [7.718, 3.801, 12.29], [6.993, 0.261, 7.439], [1.242, 4.521, 13.154], [3.088, 0.724, 13.827], [1.627, 2.932, 8.389], [8.802, 3.104, 6.868], [2.809, 10.054, 14.856], [5.395, 8.51, 7.372], [6.852, 3.969, 9.294], [8.069, 2.617, 11.135], [4.372, 4.799, 10.026], [9.749, 0.4, 6.859], [2.838, 5.842, 6.514], [2.357, 2.456, 9.679], [8.358, 6.302, 10.85], [6.855, 6.876, 10.956], [6.639, 9.308, 8.108], [1.596, 1.596, 6.168], [1.459, 3.338, 14.409], [2.412, 4.269, 6.229], [4.428, 7.363, 9.89], [6.442, 1.41, 9.599], [9.667, 7.594, 5.865], [8.064, 9.692, 5.35], [3.45, 6.107, 9.658], [0.899, 9.18, 9.11], [7.376, 5.182, 8.36], [8.506, 5.903, 9.268], [0.11, 3.067, 15.177], [3.723, 4.621, 12.522], [4.656, 6.553, 22.839], [4.326, 8.302, 24.65], [3.178, 10.053, 24.224], [7.135, 4.803, 24.604], [0.701, 5.2, 17.171], [9.579, 8.306, 24.647], [7.178, 10.056, 22.644], [5.804, 1.022, 17.18], [0.514, 1.303, 23.117], [2.598, 4.0, 15.385], [5.771, 4.802, 23.125], [5.987, 8.2, 20.976], [3.181, 3.053, 24.221], [1.883, 4.808, 24.6], [0.662, 9.794, 18.902], [7.184, 6.547, 22.642], [5.946, 1.25, 20.94], [7.44, 10.121, 20.561], [4.654, 3.053, 22.831], [4.652, 10.056, 22.839], [9.905, 6.557, 22.834], [1.882, 1.303, 24.59], [9.578, 4.808, 24.65], [1.929, 9.981, 20.46], [0.706, 8.341, 21.025], [8.434, 6.553, 24.227], [5.769, 1.305, 23.129], [9.576, 1.299, 24.645], [8.432, 3.054, 24.232], [8.639, 6.594, 18.868], [1.928, 3.057, 22.638], [1.954, 3.159, 20.527], [4.694, 4.669, 19.31], [7.184, 3.054, 22.646], [3.436, 10.423, 19.146], [9.904, 3.057, 22.842], [3.614, 2.674, 19.548], [6.714, 9.76, 17.074], [9.898, 10.053, 22.829], [7.137, 8.303, 24.596], [10.027, 4.904, 19.167], [1.928, 10.05, 22.637], [1.933, 6.553, 22.637], [7.552, 3.124, 20.322], [7.357, 6.484, 20.516], [4.323, 1.308, 24.65], [4.813, 8.163, 19.244], [3.18, 6.552, 24.225], [3.23, 8.255, 20.519], [4.998, 1.285, 19.105], [2.063, 6.59, 20.479], [8.616, 4.82, 20.745], [0.728, 4.883, 20.968], [8.466, 1.284, 20.237], [0.519, 4.807, 23.123], [6.014, 9.91, 19.16], [1.885, 8.305, 24.594], [0.801, 3.277, 18.97], [1.171, 1.296, 20.975], [8.432, 10.052, 24.226], [7.135, 1.307, 24.605], [9.793, 8.285, 19.3], [5.832, 6.422, 19.112], [4.325, 4.799, 24.644], [0.518, 8.307, 23.119], [5.767, 8.304, 23.125], [8.648, 3.579, 18.511], [7.67, 9.802, 15.236], [6.075, 4.752, 20.978], [8.517, 8.373, 20.81], [10.467, 9.841, 15.776], [6.053, 3.116, 18.96], [9.092, 4.941, 15.55], [2.525, 5.389, 16.835], [9.969, 1.424, 17.728], [9.384, 9.109, 14.523], [4.571, 1.306, 13.99], [8.373, 9.544, 18.318], [5.223, 8.585, 12.092], [5.324, 3.072, 15.499], [3.236, 4.907, 20.675], [2.896, 7.843, 13.308], [2.704, 6.798, 15.701], [4.157, 4.424, 17.367], [5.196, 8.524, 17.238], [7.708, 3.278, 13.78], [2.02, 3.521, 10.819], [9.219, 7.376, 14.924], [6.489, 0.275, 12.72], [0.624, 6.762, 19.103], [2.304, 9.064, 16.94]]}, "structure_after_r2SCAN": {"cell_angstrom": [10.5, 10.5, 30.0], "elements": "O Si Si O O Si Si O O Si O O O O O O Si Si O O O O O Si O O O O O Si O O Si Si Si O O O O O Si O Si O O Si O Si O O O O O O Si Si Si O Si O Si O O O O O Si Si Si O O O O O Hf O O O O O Hf O Hf O Hf O O O O Hf O O O O O Hf O Hf Hf O Hf O O Hf Hf O O O O Hf O O Hf O O Hf Hf O Hf Hf O Hf Hf O O O Hf O O O O Hf O Hf O O Hf Hf O O O O O O Ba Ta Ba Ta O O O Ba O Ba O O O O O O Ba O Ba", "tags": "1000100101101101111100110000111110100111001011001001100111001011001001112222122121212212112222211222212112121122122112121111112121122112221111111111111111111111111", "positions_angstrom": [[1.941, 1.137, 10.374], [0.858, 0.258, 6.736], [0.683, 7.931, 6.389], [0.767, 7.976, 8.019], [6.309, 4.423, 12.034], [5.648, 7.048, 6.643], [1.409, 3.101, 6.802], [0.497, 8.861, 12.806], [6.904, 7.275, 5.591], [2.848, 10.371, 10.759], [8.723, 9.575, 12.445], [8.52, 2.298, 8.264], [4.338, 0.091, 10.138], [4.85, 2.492, 11.267], [2.857, 6.079, 8.108], [3.026, 10.43, 12.329], [2.273, 4.725, 11.853], [4.894, 4.121, 11.397], [9.57, 7.348, 11.171], [2.176, 9.01, 10.164], [10.346, 3.455, 6.543], [1.143, 9.414, 5.855], [2.104, 2.033, 13.647], [9.9, 8.867, 11.608], [4.306, 6.373, 5.987], [8.108, 4.556, 7.042], [7.948, 8.412, 7.676], [8.141, 2.042, 5.791], [10.186, 9.524, 10.12], [7.603, 2.565, 9.574], [8.724, 5.075, 11.783], [2.34, 6.081, 10.875], [5.759, 8.026, 10.696], [8.178, 8.204, 6.055], [4.922, 1.573, 9.927], [1.36, 10.481, 8.259], [1.685, 6.778, 5.861], [3.889, 2.324, 8.962], [6.475, 9.144, 9.696], [3.503, 6.606, 18.316], [8.206, 0.493, 6.344], [6.148, 6.028, 7.791], [7.82, 3.814, 12.256], [6.993, 0.261, 7.439], [1.314, 4.57, 13.131], [3.202, 0.827, 13.737], [1.627, 2.932, 8.389], [8.802, 3.104, 6.868], [3.019, 10.131, 14.755], [5.395, 8.51, 7.372], [6.852, 3.969, 9.294], [8.138, 2.622, 11.109], [4.442, 4.83, 9.995], [9.749, 0.4, 6.859], [2.838, 5.842, 6.514], [2.403, 2.488, 9.659], [8.41, 6.33, 10.803], [6.904, 6.893, 10.95], [6.639, 9.308, 8.108], [1.596, 1.596, 6.168], [1.565, 3.392, 14.375], [2.412, 4.269, 6.229], [4.469, 7.387, 9.885], [6.47, 1.412, 9.594], [9.667, 7.594, 5.865], [8.064, 9.692, 5.35], [3.496, 6.124, 9.646], [0.899, 9.18, 9.11], [7.376, 5.182, 8.36], [8.518, 5.921, 9.225], [0.228, 3.141, 15.171], [3.796, 4.64, 12.478], [5.086, 6.772, 22.581], [4.756, 8.521, 24.392], [3.607, 10.272, 23.966], [7.564, 5.022, 24.346], [0.93, 5.464, 16.896], [10.009, 8.524, 24.389], [7.607, 10.275, 22.386], [6.131, 1.221, 16.94], [0.943, 1.522, 22.859], [2.764, 4.005, 15.301], [6.2, 5.021, 22.867], [6.401, 8.414, 20.726], [3.61, 3.271, 23.963], [2.312, 5.027, 24.342], [1.044, 10.0, 18.66], [7.613, 6.766, 22.384], [6.379, 1.492, 20.683], [7.864, 10.347, 20.31], [5.083, 3.272, 22.573], [5.082, 10.274, 22.581], [10.334, 6.775, 22.576], [2.311, 1.522, 24.332], [10.008, 5.027, 24.392], [2.31, 10.205, 20.212], [1.103, 8.558, 20.769], [8.863, 6.772, 23.969], [6.198, 1.524, 22.871], [10.006, 1.518, 24.387], [8.861, 3.273, 23.974], [9.011, 6.81, 18.601], [2.358, 3.276, 22.38], [2.359, 3.383, 20.274], [5.079, 4.875, 19.065], [7.613, 3.272, 22.388], [3.823, 10.635, 18.917], [10.334, 3.276, 22.584], [4.02, 2.885, 19.328], [7.048, 9.967, 16.897], [10.328, 10.272, 22.571], [7.567, 8.522, 24.338], [10.431, 5.122, 18.922], [2.358, 10.269, 22.379], [2.362, 6.771, 22.379], [7.942, 3.336, 20.076], [7.751, 6.692, 20.259], [4.752, 1.526, 24.392], [5.213, 8.398, 19.049], [3.61, 6.771, 23.967], [3.607, 8.459, 20.253], [5.385, 1.508, 18.875], [2.445, 6.793, 20.235], [9.012, 5.037, 20.49], [1.122, 5.09, 20.712], [8.886, 1.511, 19.999], [0.949, 5.026, 22.865], [6.387, 10.137, 18.947], [2.314, 8.524, 24.336], [1.293, 3.573, 18.648], [1.557, 1.526, 20.698], [8.861, 10.271, 23.968], [7.564, 1.526, 24.347], [10.17, 8.499, 19.058], [6.2, 6.636, 18.863], [4.754, 5.018, 24.386], [0.947, 8.525, 22.861], [6.196, 8.523, 22.867], [9.058, 3.787, 18.263], [7.908, 9.983, 15.05], [6.478, 4.957, 20.712], [8.919, 8.579, 20.573], [10.734, 9.874, 15.632], [6.455, 3.331, 18.688], [9.181, 5.05, 15.592], [2.795, 5.489, 16.662], [10.383, 1.612, 17.491], [9.596, 9.182, 14.41], [4.661, 1.465, 13.855], [8.728, 9.776, 18.13], [5.295, 8.638, 12.072], [5.535, 3.244, 15.292], [3.643, 5.123, 20.445], [2.98, 7.916, 13.18], [3.062, 6.829, 15.478], [4.482, 4.577, 17.142], [5.546, 8.725, 17.03], [7.881, 3.324, 13.748], [2.082, 3.559, 10.791], [9.368, 7.467, 14.849], [6.586, 0.315, 12.725], [1.003, 6.981, 18.86], [2.649, 9.076, 16.819]]}, "run_times": ["melt and quench of 2 cells with the learned potential PET-MAD, 64 runs (163 atoms): 2,052 to 5,131 s each on 4 vCPUs (AMD EPYC, Intel Xeon).", "r²SCAN relaxation, 128 runs (163 atoms): 124 to 1,197 s each on 16 vCPUs (AMD EPYC, Intel Xeon).", "HSE06 single point, 4 runs (163 atoms): 412 to 1,347 s each on 16 vCPUs (AMD EPYC, Intel Xeon)."]}